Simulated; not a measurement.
{"reaction": "TeH(NiPr2) → TeH2 + iPrN=CMe2", "what": "β-Hydride elimination from NiPr2 in (diisopropylamido)hydridotellurium, in the gas", "ligands": {"NiPr2": "diisopropylamido"}, "about": "Each species is calculated as one uncharged molecule in vacuum, in its lowest form found, whatever its form in a real solid, liquid or vapour. Molecules are chosen to fill series, and some have never been made.", "series": ["β-Hydride elimination from NiPr2 in MH(NiPr2), in the gas", "β-Hydride elimination from X in TeHX, in the gas"], "method": {"program": "Our DFT code, in Gaussian basis sets, with all electrons and scalar relativity (X2C).", "structures": "Shapes, conformers and spins were searched with the learned potential OrbMol-v2. The lowest few of each spin were then relaxed in PBE0-D3(BJ), which also gave the harmonic vibrations. That used x2c-TZVPPall on C and H, and the energies' basis on other atoms.", "energies": "Single points on those structures, each with a search for lower electronic states, in x2c-TZVPPall (quadruple zeta from K on) with added diffuse functions, and with no counterpoise correction. Open shells are unrestricted, and so is a singlet where that lowers it. Each species has the spin that is lowest in ωB97M-V, which is the main method. ωB97M(2) is a double hybrid.", "CCSD(T)": "On restricted Hartree–Fock orbitals, in x2c-TZVPPall, plus MP2's change on going to x2c-QZVPPall with added diffuse functions. Hf to Hg instead have cc-pwCVTZ-PP and cc-pwCVQZ-PP, with core potentials. The valence is correlated, with any shells just under it, and the rest is frozen. It isn't extrapolated to a complete basis.", "ωB97M-V in PySCF": "A repeat in a second code, PySCF, on the same structures, in def2-TZVPPD, which has core potentials beyond Kr and otherwise no relativity.", "thermal_terms": "An ideal gas at 1 bar, of rigid rotors with PBE0-D3(BJ)'s unscaled harmonic vibrations. The entropy of modes under about 100 cm⁻¹ is damped by Grimme's formula. Only one conformer counts, so entropies and free energies of floppy molecules are rough. All the methods share these terms, and the spin–orbit shift.", "charges_and_bond_orders": "Intrinsic charges and spin populations come from our DFT code's own form of intrinsic atomic orbitals, and bond orders are Wiberg–Mayer indices in similar orbitals.", "spin_orbit_coupling": "Its shift is that of self-consistent two-component PBE0, in a triple-zeta basis with spin–orbit core potentials on heavy atoms. A light degenerate radical has its first-order lowering instead, and a free F, Cl or Br atom has its hydride's shift plus that lowering (an atom's from our DFT code's built-in PBE atom)."}, "check_against_measurements": "This kind of step is unchecked, as the check had no such case. On 16 measured enthalpies of reductive elimination (of H2, CH4, SiH4 or a halogen, mostly from groups 13 and 14), ωB97M-V is off by a mean of 11 kJ/mol (3.7%), and passes the marks that were set beforehand.", "check_of_the_search": "Of 139 random reactions that were searched again, with 2.5 times the effort and other random starts, 0 of 263 species and 2 of 32 saddles came out over 4 kJ/mol lower. The largest fall in a barrier was 41 kJ/mol (13%). The reaction enthalpies moved by a mean of 0.1 kJ/mol (0.04%). That leaves out 1 whose repeat hadn't ended.", "products_less_reactants": {"enthalpy_at_298_K_kJ_per_mol": {"ωB97M-V": 11.4, "PBE0-D3(BJ)": 18.8, "r²SCAN-D4": 6.0, "ωB97M(2)": 14.3, "CCSD(T)": 12.6, "ωB97M-V in PySCF": 10.6}, "agreement": "The 6 values agree on its sign. They span 13 kJ/mol, or 112% of ωB97M-V's.", "its_parts_kJ_per_mol": {"ωB97M-V electronic energy": 28.4, "spin–orbit shift": 0.3, "PBE0-D3(BJ) zero-point energy": -21.9, "heating to 298 K": 4.6}, "PBE0-D3(BJ)_entropy_at_298_K_J_per_mol_K": 177, "ωB97M-V_Gibbs_energy_at_1_bar_kJ_per_mol": {"298 K": -41, "500 K": -77, "700 K": -112}, "D3(BJ)_dispersion's_part_of_PBE0's_value_kJ_per_mol": 20.5}, "barrier": {"path": "One step, in the reactant's spin, in which a hydrogen moves from the ligand's β carbon to the centre, through a four-membered ring. No other mechanism was searched, and one may be faster.", "no_result": "The learned potential OrbMol-v2 found a saddle point, but neither PBE0-D3(BJ) nor ωB97M-V gave one from it that joins these reactants and products. That doesn't show that there is none."}, "species": [{"species": "TeH(NiPr2)", "name": "(diisopropylamido)hydridotellurium", "formula": "C6H15NTe", "spin": "singlet", "starts_relaxed": {"by the learned potential": 32, "by DFT, until clearly higher": 3}, "in_PBE0-D3(BJ)": {"bonds_to_the_centre": [{"ligand": "H", "count": 1, "distances_Å": {"Te–H": 1.678}, "bond_order": 0.94, "relaxed_force_constant_N_per_m": 244, "ligand's_intrinsic_charge_e": -0.06}, {"ligand": "NiPr2", "count": 1, "distances_Å": {"Te–N": 2.009}, "bond_order": 0.92, "relaxed_force_constant_N_per_m": 265, "ligand's_intrinsic_charge_e": -0.25}], "angles_degrees": {"H–Te–N": [100]}, "centre's_charge_e": {"intrinsic": 0.32, "Bader": 0.68}, "dipole_moment_D": 1.19, "highest_filled_level_eV": -6.15, "orbital_gap_eV": 5.51, "zero_point_energy_kJ_per_mol": 527.7, "entropy_at_298_K_J_per_mol_K": 438, "strongest_harmonic_infrared_bands_[cm⁻¹,km/mol]": [[1214, 64], [2043, 89], [3047, 65], [3124, 85], [3136, 75]], "atoms_Å": "Te 0.000 0.000 0.000; H -1.326 -0.617 -0.822; C -0.989 1.092 3.101; C -1.326 -0.324 2.665; C -2.741 -0.390 2.104; N -0.278 -0.864 1.792; C 0.043 -2.287 1.934; C -0.793 -3.232 1.081; C 1.526 -2.535 1.712; H -1.717 1.448 3.832; H 0.006 1.131 3.547; H -1.009 1.775 2.248; H -1.289 -0.958 3.558; H -2.829 0.244 1.218; H -3.460 -0.030 2.843; H -3.023 -1.405 1.826; H -0.168 -2.510 2.987; H -1.860 -3.118 1.272; H -0.614 -3.044 0.019; H -0.523 -4.270 1.284; H 2.124 -1.885 2.351; H 1.774 -3.574 1.936; H 1.801 -2.343 0.672"}}, {"species": "TeH2", "name": "tellurium dihydride", "formula": "H2Te", "spin": "singlet", "starts_relaxed": {"by the learned potential": 8, "by DFT, until clearly higher": 3}, "in_PBE0-D3(BJ)": {"bonds_to_the_centre": [{"ligand": "H", "count": 2, "distances_Å": {"Te–H": 1.656}, "bond_order": 1.0, "relaxed_force_constant_N_per_m": 276, "ligand's_intrinsic_charge_e": -0.01}], "angles_degrees": {"H–Te–H": [90]}, "centre's_charge_e": {"intrinsic": 0.01, "Bader": 0.42}, "dipole_moment_D": 0.21, "highest_filled_level_eV": -6.61, "orbital_gap_eV": 5.82, "zero_point_energy_kJ_per_mol": 31.2, "entropy_at_298_K_J_per_mol_K": 228, "strongest_harmonic_infrared_bands_[cm⁻¹,km/mol]": [[885, 11], [2166, 65]], "atoms_Å": "Te 0.000 0.000 0.000; H -1.625 -0.121 -0.298; H 0.257 -1.462 -0.734"}}, {"species": "iPrN=CMe2", "name": "N-isopropyl-2-propanimine", "formula": "C6H13N", "smiles": "CC(C)=NC(C)C", "spin": "singlet"}], "run_times": ["search over shapes, conformers and spins, with the learned potential OrbMol-v2, 3 runs (3 to 23 atoms): 14 to 107 s each on 4 vCPUs (AMD EPYC).", "PBE0-D3(BJ) relaxations and vibrations, in our DFT code, 2 runs (20 to 23 atoms): 37 to 502 s each on 8 vCPUs (AMD EPYC).", "single points in four functionals, with PBE0's charges and bond orders, in our DFT code, 2 runs (20 to 23 atoms): 65 to 297 s each on 8 vCPUs (AMD EPYC).", "PBE0-D3(BJ) relaxations and vibrations, in our DFT code (3 atoms): 26 s on 4 vCPUs (AMD EPYC).", "single points in four functionals, with PBE0's charges and bond orders, in our DFT code (3 atoms): 13 s on 4 vCPUs (AMD EPYC).", "PBE0 single points without and with spin–orbit coupling, in our DFT code (23 atoms): 22 s on 8 vCPUs (AMD EPYC).", "CCSD(T) in a triple-zeta basis, and MP2 in a quadruple-zeta one, in our DFT code (23 atoms): 407 s on 32 vCPUs (AMD EPYC).", "PBE0 single points without and with spin–orbit coupling, in our DFT code, 2 runs (3 to 20 atoms): 3 to 14 s each on 4 vCPUs (AMD EPYC).", "CCSD(T) in a triple-zeta basis, and MP2 in a quadruple-zeta one, in our DFT code (3 atoms): 4 s on 4 vCPUs (AMD EPYC).", "CCSD(T) in a triple-zeta basis, and MP2 in a quadruple-zeta one, in our DFT code (20 atoms): 142 s on 16 vCPUs (AMD EPYC).", "search for the saddle point, with the learned potential OrbMol-v2 (23 atoms): 575 s on 4 vCPUs (AMD EPYC).", "PBE0-D3(BJ) saddle search and vibrations, in our DFT code (23 atoms): 1,082 s on 8 vCPUs (Intel Xeon).", "ωB97M-V saddle search, relaxations and vibrations, in our DFT code (23 atoms): 1,549 s on 16 vCPUs (AMD EPYC)."]}